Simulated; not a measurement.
{"material": "amorphous Al₀.₈Si₀.₂O₁.₆ on 4H-SiC", "family": "amorphous insulators on GaN and silicon carbide", "design": {"channel": "4H-SiC", "host": "Al", "guest": "Si", "share": 0.2, "nitrogen": 0}, "what": "one periodic stack of amorphous Al₀.₈Si₀.₂O₁.₆ and 4H-SiC(0001), with two interfaces", "formula": "Al36C120H24O84Si129", "method": "Quenched from the melt with the learned potential PET-MAD, and partly relaxed in r²SCAN with the channel's inner planes held. The barriers use this stack's line-up, HSE06 edges for the channel, and dielectric-dependent PBE0 edges for the vibrating glass. The channel is two mirrored halves, whose backs are capped with hydrogen and face each other across a gap.", "check_against_measurements": {"summary": "Barriers for holes were compared with 18 photoemission values from three groups, mostly of simple oxides on GaN. A change of insulator within one group's values was 0.63 eV off, against 1.03 eV for predicting no change, but among the metal oxides alone it was hardly better than predicting no change. Barriers for electrons failed the same check (1.6 eV off, no better than no change), and oxynitrides, the interface's own dipole and the other properties are unchecked.", "properties": {"barrier for holes": {"bar": "missed, with an error in a change of 0.63 eV, where 0.5 was allowed and predicting no change gives 1.03", "least_change_taken_as_resolved": "0.65 eV"}}, "failed": {"barrier for electrons": "an error in a change of 1.63 eV, against a bar of 0.50 and 1.60 for predicting no change"}}, "known_limit": "Against 12 measured cases on GaN and SiC, ten of this method's conduction edges were within about 0.8 eV, as often high as low. MgO's was about 3 eV too low, and that of an oxide of Al and Ti 1.5 eV too high. So a change in the barrier for electrons between insulators was no better than predicting none.", "caveats": ["By our own rule, a cell is partly crystallised if its cations' strongest Bragg peak is over half a perfect crystal's. Glassy ones have 0.15 to 0.4 of it, and some lie between.", "The hybrid's gaps of these glasses can miss those of real films by about 2 eV either way. Silica's is 9.9 eV against a measured 8.9 (Afanas'ev and Stesmans, 2000), and MgO's barriers on GaN are 2.3 eV for holes and 0.1 for electrons, against a measured 1.2 and 2.8 (Supardan and colleagues, 2019)."], "against_photoemission": "This very pair wasn't compared. In the check's Al₂O₃ on 4H-SiC, the insulator's conduction edge over the channel's valence edge is 0.82 eV below one group's measured value, and the barrier for holes is 0.71 eV above one group's measured value. This design may miss by another amount.", "quench_ps": 13.8, "partly_crystallised": false, "strongest_bragg_peak_of_the_cations": 0.213, "barriers_ev": {"electrons": 1.367, "holes": 3.024}, "r2scan_gap_at_one_k_point_ev": 2.743, "largest_force_left_ev_angstrom": 0.079, "structure_from_learned_potential": {"lattice_angstrom": [[9.228, 5.328, 0.0], [-9.228, 5.328, 0.0], [0.0, 0.0, 45.771]], "sites_fractional": [["Si", 0.9951, 0.491, 0.6009], ["Si", 0.1682, 0.8329, 0.5994], ["Si", 0.0007, 0.0007, 0.5987], ["Si", 0.1676, 0.3321, 0.5969], ["Si", 0.3328, 0.6663, 0.5989], ["Si", 0.3344, 0.1694, 0.5997], ["Si", 0.5034, 0.5025, 0.5981], ["Si", 0.6661, 0.8304, 0.5995], ["Si", 0.4996, 0.9977, 0.5969], ["Si", 0.6642, 0.3292, 0.6005], ["Si", 0.8379, 0.6713, 0.6004], ["Si", 0.824, 0.1578, 0.5977], ["C", 0.1627, 0.6622, 0.586], ["C", 0.3329, 0.0006, 0.5853], ["C", 0.1671, 0.1658, 0.5847], ["C", 0.3342, 0.5004, 0.5847], ["C", 0.5008, 0.8312, 0.5846], ["C", 0.5012, 0.3339, 0.5853], ["C", 0.67, 0.6674, 0.5855], ["C", 0.8322, 0.9963, 0.5848], ["C", 0.6641, 0.166, 0.5841], ["C", 0.8323, 0.4995, 0.5873], ["C", 0.0029, 0.8346, 0.5855], ["C", 0.9966, 0.3274, 0.5855], ["Si", 0.1654, 0.6656, 0.5444], ["Si", 0.333, 0.0003, 0.5439], ["Si", 0.1667, 0.1663, 0.5436], ["Si", 0.3336, 0.5004, 0.5435], ["Si", 0.5004, 0.8328, 0.5436], ["Si", 0.5005, 0.3333, 0.544], ["Si", 0.6675, 0.6669, 0.544], ["Si", 0.8329, 0.9991, 0.5437], ["Si", 0.6661, 0.1669, 0.5433], ["Si", 0.8331, 0.5001, 0.5448], ["Si", 0.0005, 0.8333, 0.544], ["Si", 0.9993, 0.3324, 0.5438], ["C", 0.1667, 0.5, 0.5301], ["C", 0.3333, 0.8333, 0.5301], ["C", 0.1667, 1.0, 0.5301], ["C", 0.3333, 0.3333, 0.5301], ["C", 0.5, 0.6667, 0.5301], ["C", 0.5, 0.1667, 0.5301], ["C", 0.6667, 0.5, 0.5301], ["C", 0.8333, 0.8333, 0.5301], ["C", 0.6667, 1.0, 0.5301], ["C", 0.8333, 0.3333, 0.5301], ["C", 0.0, 0.6667, 0.5301], ["C", 0.0, 0.1667, 0.5301], ["Si", 0.1667, 0.5, 0.4887], ["Si", 0.3333, 0.8333, 0.4887], ["Si", 0.1667, 1.0, 0.4887], ["Si", 0.3333, 0.3333, 0.4887], ["Si", 0.5, 0.6667, 0.4887], ["Si", 0.5, 0.1667, 0.4887], ["Si", 0.6667, 0.5, 0.4887], ["Si", 0.8333, 0.8333, 0.4887], ["Si", 0.6667, 1.0, 0.4887], ["Si", 0.8333, 0.3333, 0.4887], ["Si", 0.0, 0.6667, 0.4887], ["Si", 0.0, 0.1667, 0.4887], ["C", 0.1667, 0.6667, 0.4749], ["C", 0.3333, 0.0, 0.4749], ["C", 0.1667, 0.1667, 0.4749], ["C", 0.3333, 0.5, 0.4749], ["C", 0.5, 0.8333, 0.4749], ["C", 0.5, 0.3333, 0.4749], ["C", 0.6667, 0.6667, 0.4749], ["C", 0.8333, 0.0, 0.4749], ["C", 0.6667, 0.1667, 0.4749], ["C", 0.8333, 0.5, 0.4749], ["C", 0.0, 0.8333, 0.4749], ["C", 0.0, 0.3333, 0.4749], ["Si", 0.1667, 0.6667, 0.4337], ["Si", 0.3333, 0.0, 0.4337], ["Si", 0.1667, 0.1667, 0.4337], ["Si", 0.3333, 0.5, 0.4337], ["Si", 0.5, 0.8333, 0.4337], ["Si", 0.5, 0.3333, 0.4337], ["Si", 0.6667, 0.6667, 0.4337], ["Si", 0.8333, 0.0, 0.4337], ["Si", 0.6667, 0.1667, 0.4337], ["Si", 0.8333, 0.5, 0.4337], ["Si", 0.0, 0.8333, 0.4337], ["Si", 0.0, 0.3333, 0.4337], ["C", 1.0, 0.5, 0.4201], ["C", 0.1667, 0.8333, 0.4201], ["C", 0.0, 0.0, 0.4201], ["C", 0.1667, 0.3333, 0.4201], ["C", 0.3333, 0.6667, 0.4201], ["C", 0.3333, 0.1667, 0.4201], ["C", 0.5, 0.5, 0.4201], ["C", 0.6667, 0.8333, 0.4201], ["C", 0.5, 1.0, 0.4201], ["C", 0.6667, 0.3333, 0.4201], ["C", 0.8333, 0.6667, 0.4201], ["C", 0.8333, 0.1667, 0.4201], ["Si", 1.0, 0.5, 0.3787], ["Si", 0.1667, 0.8333, 0.3787], ["Si", 0.0, 0.0, 0.3787], ["Si", 0.1667, 0.3333, 0.3787], ["Si", 0.3333, 0.6667, 0.3787], ["Si", 0.3333, 0.1667, 0.3787], ["Si", 0.5, 0.5, 0.3787], ["Si", 0.6667, 0.8333, 0.3787], ["Si", 0.5, 1.0, 0.3787], ["Si", 0.6667, 0.3333, 0.3787], ["Si", 0.8333, 0.6667, 0.3787], ["Si", 0.8333, 0.1667, 0.3787], ["C", 0.1667, 0.6667, 0.3649], ["C", 0.3333, 0.0, 0.3649], ["C", 0.1667, 0.1667, 0.3649], ["C", 0.3333, 0.5, 0.3649], ["C", 0.5, 0.8333, 0.3649], ["C", 0.5, 0.3333, 0.3649], ["C", 0.6667, 0.6667, 0.3649], ["C", 0.8333, 0.0, 0.3649], ["C", 0.6667, 0.1667, 0.3649], ["C", 0.8333, 0.5, 0.3649], ["C", 0.0, 0.8333, 0.3649], ["C", 0.0, 0.3333, 0.3649], ["H", 0.1667, 0.6667, 0.3415], ["H", 0.3333, 0.0, 0.3415], ["H", 0.1667, 0.1667, 0.3415], ["H", 0.3333, 0.5, 0.3415], ["H", 0.5, 0.8333, 0.3415], ["H", 0.5, 0.3333, 0.3415], ["H", 0.6667, 0.6667, 0.3415], ["H", 0.8333, 0.0, 0.3415], ["H", 0.6667, 0.1667, 0.3415], ["H", 0.8333, 0.5, 0.3415], ["H", 0.0, 0.8333, 0.3415], ["H", 0.0, 0.3333, 0.3415], ["Si", 0.0015, 0.5082, 0.0018], ["Si", 0.1622, 0.8382, 0.9993], ["Si", 0.9988, 0.0076, 0.0003], ["Si", 0.1725, 0.3418, 0.9988], ["Si", 0.3297, 0.6711, 0.0011], ["Si", 0.3422, 0.1709, 0.9988], ["Si", 0.5003, 0.508, 0.0023], ["Si", 0.6609, 0.8398, 0.9986], ["Si", 0.4974, 0.0042, 0.9991], ["Si", 0.6711, 0.3492, 0.0016], ["Si", 0.8327, 0.6782, 0.0013], ["Si", 0.835, 0.1737, 0.9989], ["C", 0.1659, 0.6734, 0.0142], ["C", 0.3316, 0.0019, 0.0134], ["C", 0.1722, 0.174, 0.0118], ["C", 0.3333, 0.506, 0.0143], ["C", 0.4968, 0.8382, 0.014], ["C", 0.5018, 0.3406, 0.0144], ["C", 0.6663, 0.6749, 0.0141], ["C", 0.8302, 0.0052, 0.0132], ["C", 0.6662, 0.1751, 0.0121], ["C", 0.8365, 0.5111, 0.0145], ["C", 0.9991, 0.8402, 0.0146], ["C", 0.0035, 0.3393, 0.0132], ["Si", 0.1669, 0.6683, 0.0553], ["Si", 0.3328, 0.9999, 0.0546], ["Si", 0.168, 0.1681, 0.0542], ["Si", 0.333, 0.5007, 0.0554], ["Si", 0.4995, 0.8343, 0.055], ["Si", 0.5, 0.3339, 0.0554], ["Si", 0.6669, 0.6688, 0.0553], ["Si", 0.8324, 0.0006, 0.0545], ["Si", 0.6663, 0.1677, 0.0544], ["Si", 0.8339, 0.5019, 0.0557], ["Si", 0.9999, 0.8344, 0.0553], ["Si", 0.0009, 0.3338, 0.0547], ["C", 0.1667, 0.5, 0.0686], ["C", 0.3333, 0.8333, 0.0686], ["C", 0.1667, 1.0, 0.0686], ["C", 0.3333, 0.3333, 0.0686], ["C", 0.5, 0.6667, 0.0686], ["C", 0.5, 0.1667, 0.0686], ["C", 0.6667, 0.5, 0.0686], ["C", 0.8333, 0.8333, 0.0686], ["C", 0.6667, 1.0, 0.0686], ["C", 0.8333, 0.3333, 0.0686], ["C", 0.0, 0.6667, 0.0686], ["C", 0.0, 0.1667, 0.0686], ["Si", 0.1667, 0.5, 0.11], ["Si", 0.3333, 0.8333, 0.11], ["Si", 0.1667, 1.0, 0.11], ["Si", 0.3333, 0.3333, 0.11], ["Si", 0.5, 0.6667, 0.11], ["Si", 0.5, 0.1667, 0.11], ["Si", 0.6667, 0.5, 0.11], ["Si", 0.8333, 0.8333, 0.11], ["Si", 0.6667, 1.0, 0.11], ["Si", 0.8333, 0.3333, 0.11], ["Si", 0.0, 0.6667, 0.11], ["Si", 0.0, 0.1667, 0.11], ["C", 0.1667, 0.6667, 0.1238], ["C", 0.3333, 0.0, 0.1238], ["C", 0.1667, 0.1667, 0.1238], ["C", 0.3333, 0.5, 0.1238], ["C", 0.5, 0.8333, 0.1238], ["C", 0.5, 0.3333, 0.1238], ["C", 0.6667, 0.6667, 0.1238], ["C", 0.8333, 0.0, 0.1238], ["C", 0.6667, 0.1667, 0.1238], ["C", 0.8333, 0.5, 0.1238], ["C", 0.0, 0.8333, 0.1238], ["C", 0.0, 0.3333, 0.1238], ["Si", 0.1667, 0.6667, 0.165], ["Si", 0.3333, 0.0, 0.165], ["Si", 0.1667, 0.1667, 0.165], ["Si", 0.3333, 0.5, 0.165], ["Si", 0.5, 0.8333, 0.165], ["Si", 0.5, 0.3333, 0.165], ["Si", 0.6667, 0.6667, 0.165], ["Si", 0.8333, 0.0, 0.165], ["Si", 0.6667, 0.1667, 0.165], ["Si", 0.8333, 0.5, 0.165], ["Si", 0.0, 0.8333, 0.165], ["Si", 0.0, 0.3333, 0.165], ["C", 1.0, 0.5, 0.1787], ["C", 0.1667, 0.8333, 0.1787], ["C", 0.0, 0.0, 0.1787], ["C", 0.1667, 0.3333, 0.1787], ["C", 0.3333, 0.6667, 0.1787], ["C", 0.3333, 0.1667, 0.1787], ["C", 0.5, 0.5, 0.1787], ["C", 0.6667, 0.8333, 0.1787], ["C", 0.5, 1.0, 0.1787], ["C", 0.6667, 0.3333, 0.1787], ["C", 0.8333, 0.6667, 0.1787], ["C", 0.8333, 0.1667, 0.1787], ["Si", 1.0, 0.5, 0.22], ["Si", 0.1667, 0.8333, 0.22], ["Si", 0.0, 0.0, 0.22], ["Si", 0.1667, 0.3333, 0.22], ["Si", 0.3333, 0.6667, 0.22], ["Si", 0.3333, 0.1667, 0.22], ["Si", 0.5, 0.5, 0.22], ["Si", 0.6667, 0.8333, 0.22], ["Si", 0.5, 1.0, 0.22], ["Si", 0.6667, 0.3333, 0.22], ["Si", 0.8333, 0.6667, 0.22], ["Si", 0.8333, 0.1667, 0.22], ["C", 0.1667, 0.6667, 0.2338], ["C", 0.3333, 0.0, 0.2338], ["C", 0.1667, 0.1667, 0.2338], ["C", 0.3333, 0.5, 0.2338], ["C", 0.5, 0.8333, 0.2338], ["C", 0.5, 0.3333, 0.2338], ["C", 0.6667, 0.6667, 0.2338], ["C", 0.8333, 0.0, 0.2338], ["C", 0.6667, 0.1667, 0.2338], ["C", 0.8333, 0.5, 0.2338], ["C", 0.0, 0.8333, 0.2338], ["C", 0.0, 0.3333, 0.2338], ["H", 0.1667, 0.6667, 0.2572], ["H", 0.3333, 0.0, 0.2572], ["H", 0.1667, 0.1667, 0.2572], ["H", 0.3333, 0.5, 0.2572], ["H", 0.5, 0.8333, 0.2572], ["H", 0.5, 0.3333, 0.2572], ["H", 0.6667, 0.6667, 0.2572], ["H", 0.8333, 0.0, 0.2572], ["H", 0.6667, 0.1667, 0.2572], ["H", 0.8333, 0.5, 0.2572], ["H", 0.0, 0.8333, 0.2572], ["H", 0.0, 0.3333, 0.2572], ["O", 0.5563, 0.525, 0.7416], ["Al", 0.6379, 0.1446, 0.6563], ["Al", 0.9872, 0.8567, 0.659], ["O", 0.336, 0.6834, 0.6341], ["Al", 0.3368, 0.8372, 0.651], ["Al", 0.1394, 0.4833, 0.9434], ["O", 0.2738, 0.1045, 0.7107], ["O", 0.7742, 0.6237, 0.7911], ["O", 0.1491, 0.4627, 0.8192], ["Al", 0.8425, 0.2065, 0.9265], ["Si", 0.6154, 0.6853, 0.8858], ["O", 0.0013, 0.2745, 0.7789], ["O", 0.6301, 0.8329, 0.9636], ["O", 0.4955, 0.9898, 0.6329], ["O", 0.8007, 0.8879, 0.8216], ["O", 0.5708, 0.1205, 0.7933], ["O", 0.3059, 0.3248, 0.8029], ["O", 0.4994, 0.5061, 0.634], ["O", 0.5079, 0.5159, 0.9665], ["Al", 0.9957, 0.8527, 0.9492], ["Al", 0.4006, 0.4583, 0.9333], ["O", 0.2978, 0.0537, 0.8839], ["Al", 0.8423, 0.5172, 0.8141], ["Al", 0.8343, 0.1839, 0.702], ["O", 0.1354, 0.8311, 0.9639], ["O", 0.5504, 0.6644, 0.6948], ["O", 0.7887, 0.1273, 0.6329], ["O", 0.4269, 0.3245, 0.862], ["Si", 0.3397, 0.6567, 0.8912], ["O", 0.0095, 0.0057, 0.8617], ["Si", 0.2505, 0.1553, 0.802], ["O", 0.4955, 0.8303, 0.7378], ["O", 0.219, 0.6496, 0.8696], ["O", 0.3127, 0.0986, 0.828], ["Al", 0.3268, 0.4982, 0.8043], ["O", 0.8069, 0.0939, 0.7361], ["Al", 0.534, 0.2359, 0.941], ["O", 0.9081, 0.1272, 0.9056], ["O", 0.493, 0.9926, 0.9631], ["O", 0.1951, 0.3708, 0.9625], ["Al", 0.8233, 0.005, 0.6582], ["O", 0.9937, 0.9986, 0.6347], ["O", 0.3765, 0.7885, 0.6851], ["Si", 0.9917, 0.3199, 0.8113], ["Al", 0.5368, 0.4695, 0.7024], ["O", 0.2965, 0.103, 0.7718], ["O", 0.8936, 0.5162, 0.8528], ["Al", 0.4287, 0.0351, 0.7708], ["O", 0.4588, 0.638, 0.8718], ["O", 0.6967, 0.5448, 0.6792], ["O", 0.0745, 0.1369, 0.7442], ["O", 0.9648, 0.5543, 0.6984], ["O", 0.843, 0.1848, 0.9641], ["O", 0.0717, 0.8564, 0.7499], ["O", 0.5568, 0.165, 0.8552], ["Al", 0.3563, 0.5984, 0.687], ["Al", 0.1154, 0.9384, 0.8807], ["O", 0.8373, 0.8633, 0.6771], ["Al", 0.8978, 0.9767, 0.8944], ["O", 0.6889, 0.6007, 0.8672], ["O", 0.8277, 0.6886, 0.9641], ["O", 0.5048, 0.3703, 0.9243], ["Al", 0.0038, 0.7197, 0.718], ["Al", 0.6849, 0.7325, 0.8033], ["O", 0.1661, 0.4972, 0.6793], ["O", 0.5221, 0.5859, 0.8191], ["O", 0.334, 0.1925, 0.6349], ["Al", 0.5154, 0.9377, 0.7059], ["Si", 0.4376, 0.1454, 0.7076], ["O", 0.816, 0.5572, 0.917], ["O", 0.0028, 0.5139, 0.9656], ["Al", 0.8567, 0.6089, 0.8799], ["O", 0.9781, 0.3983, 0.9209], ["Al", 0.0847, 0.6444, 0.8475], ["O", 0.652, 0.4022, 0.8213], ["Al", 0.4751, 0.83, 0.948], ["Al", 0.8038, 0.4598, 0.6773], ["O", 0.8336, 0.629, 0.7352], ["Al", 0.6669, 0.5462, 0.9418], ["Al", 0.509, 0.6706, 0.7407], ["O", 0.0371, 0.6637, 0.8087], ["O", 0.0744, 0.0532, 0.8053], ["Si", 0.9694, 0.2007, 0.7472], ["O", 0.4745, 0.0688, 0.6807], ["O", 0.1207, 0.646, 0.7447], ["O", 0.7266, 0.8508, 0.8849], ["O", 0.6813, 0.0181, 0.6833], ["O", 0.6874, 0.3919, 0.9649], ["O", 0.3824, 0.1751, 0.9645], ["O", 0.8519, 0.6966, 0.6363], ["Al", 0.8482, 0.4339, 0.9383], ["O", 0.0684, 0.8375, 0.6894], ["O", 0.1801, 0.3391, 0.6337], ["Al", 0.1, 0.5139, 0.7143], ["O", 0.3044, 0.8465, 0.7773], ["O", 0.3654, 0.4142, 0.6846], ["O", 0.4213, 0.7973, 0.9116], ["O", 0.3024, 0.5791, 0.7254], ["O", 0.2801, 0.5151, 0.9153], ["O", 0.5469, 0.314, 0.7091], ["Al", 0.1627, 0.0434, 0.7404], ["Al", 0.6867, 0.6989, 0.6636], ["O", 0.1807, 0.8405, 0.6355], ["O", 0.9796, 0.4538, 0.6361], ["Si", 0.4051, 0.1626, 0.8588], ["O", 0.0371, 0.7585, 0.8697], ["O", 0.6794, 0.7548, 0.7647], ["O", 0.9451, 0.1782, 0.8323], ["O", 0.8503, 0.3467, 0.8119], ["O", 0.3183, 0.6681, 0.9645], ["O", 0.9573, 0.1859, 0.6746], ["O", 0.9966, 0.8985, 0.9119], ["Al", 0.1139, 0.7575, 0.7747], ["O", 0.9924, 0.9967, 0.9653], ["Al", 0.0504, 0.3575, 0.6564], ["Al", 0.6482, 0.2312, 0.8219], ["Al", 0.3444, 0.3481, 0.6496], ["O", 0.5822, 0.6252, 0.9191], ["O", 0.6607, 0.3067, 0.6359], ["Si", 0.7201, 0.6263, 0.7566], ["Si", 0.9526, 0.0297, 0.8292], ["Al", 0.3166, 0.7152, 0.7532], ["O", 0.9952, 0.3333, 0.7246], ["Al", 0.5521, 0.4632, 0.8409], ["O", 0.6976, 0.2495, 0.925], ["O", 0.4735, 0.0534, 0.7329], ["O", 0.3824, 0.6246, 0.7763], ["O", 0.7662, 0.2829, 0.683], ["O", 0.6749, 0.8275, 0.6357]]}, "structure_after_r2scan": {"lattice_angstrom": [[9.228, 5.328, 0.0], [-9.228, 5.328, 0.0], [0.0, 0.0, 45.771]], "sites_fractional": [["Si", 0.9946, 0.489, 0.6013], ["Si", 0.1691, 0.8317, 0.5995], ["Si", 0.0012, 0.9979, 0.5981], ["Si", 0.1688, 0.3302, 0.5967], ["Si", 0.3328, 0.666, 0.5989], ["Si", 0.3349, 0.1662, 0.5989], ["Si", 0.5036, 0.5002, 0.5979], ["Si", 0.667, 0.8272, 0.5993], ["Si", 0.5002, 0.9945, 0.5963], ["Si", 0.6653, 0.3261, 0.6004], ["Si", 0.8381, 0.668, 0.5995], ["Si", 0.8242, 0.154, 0.5976], ["C", 0.1615, 0.6599, 0.5863], ["C", 0.3336, 0.9982, 0.585], ["C", 0.1674, 0.1637, 0.5844], ["C", 0.3346, 0.4994, 0.5848], ["C", 0.5016, 0.8287, 0.5843], ["C", 0.5024, 0.3317, 0.5852], ["C", 0.67, 0.6644, 0.5851], ["C", 0.8329, 0.9939, 0.5845], ["C", 0.6649, 0.1636, 0.584], ["C", 0.8327, 0.4965, 0.5872], ["C", 0.0035, 0.8323, 0.5852], ["C", 0.9971, 0.3261, 0.5861], ["Si", 0.1648, 0.665, 0.5445], ["Si", 0.333, 0.9999, 0.5438], ["Si", 0.1667, 0.1658, 0.5435], ["Si", 0.3338, 0.5004, 0.5436], ["Si", 0.5006, 0.8322, 0.5436], ["Si", 0.5009, 0.3329, 0.544], ["Si", 0.6674, 0.6664, 0.5438], ["Si", 0.833, 0.9986, 0.5436], ["Si", 0.6661, 0.1664, 0.5433], ["Si", 0.8332, 0.4995, 0.5447], ["Si", 0.0009, 0.833, 0.5439], ["Si", 0.9993, 0.3322, 0.544], ["C", 0.1667, 0.5, 0.5301], ["C", 0.3333, 0.8333, 0.5301], ["C", 0.1667, 1.0, 0.5301], ["C", 0.3333, 0.3333, 0.5301], ["C", 0.5, 0.6667, 0.5301], ["C", 0.5, 0.1667, 0.5301], ["C", 0.6667, 0.5, 0.5301], ["C", 0.8333, 0.8333, 0.5301], ["C", 0.6667, 1.0, 0.5301], ["C", 0.8333, 0.3333, 0.5301], ["C", 0.0, 0.6667, 0.5301], ["C", 0.0, 0.1667, 0.5301], ["Si", 0.1667, 0.5, 0.4887], ["Si", 0.3333, 0.8333, 0.4887], ["Si", 0.1667, 1.0, 0.4887], ["Si", 0.3333, 0.3333, 0.4887], ["Si", 0.5, 0.6667, 0.4887], ["Si", 0.5, 0.1667, 0.4887], ["Si", 0.6667, 0.5, 0.4887], ["Si", 0.8333, 0.8333, 0.4887], ["Si", 0.6667, 1.0, 0.4887], ["Si", 0.8333, 0.3333, 0.4887], ["Si", 0.0, 0.6667, 0.4887], ["Si", 0.0, 0.1667, 0.4887], ["C", 0.1667, 0.6667, 0.4749], ["C", 0.3333, 0.0, 0.4749], ["C", 0.1667, 0.1667, 0.4749], ["C", 0.3333, 0.5, 0.4749], ["C", 0.5, 0.8333, 0.4749], ["C", 0.5, 0.3333, 0.4749], ["C", 0.6667, 0.6667, 0.4749], ["C", 0.8333, 0.0, 0.4749], ["C", 0.6667, 0.1667, 0.4749], ["C", 0.8333, 0.5, 0.4749], ["C", 0.0, 0.8333, 0.4749], ["C", 0.0, 0.3333, 0.4749], ["Si", 0.1667, 0.6667, 0.4337], ["Si", 0.3333, 0.0, 0.4337], ["Si", 0.1667, 0.1667, 0.4337], ["Si", 0.3333, 0.5, 0.4337], ["Si", 0.5, 0.8333, 0.4337], ["Si", 0.5, 0.3333, 0.4337], ["Si", 0.6667, 0.6667, 0.4337], ["Si", 0.8333, 0.0, 0.4337], ["Si", 0.6667, 0.1667, 0.4337], ["Si", 0.8333, 0.5, 0.4337], ["Si", 0.0, 0.8333, 0.4337], ["Si", 0.0, 0.3333, 0.4337], ["C", 1.0, 0.5, 0.4201], ["C", 0.1667, 0.8333, 0.4201], ["C", 0.0, 0.0, 0.4201], ["C", 0.1667, 0.3333, 0.4201], ["C", 0.3333, 0.6667, 0.4201], ["C", 0.3333, 0.1667, 0.4201], ["C", 0.5, 0.5, 0.4201], ["C", 0.6667, 0.8333, 0.4201], ["C", 0.5, 1.0, 0.4201], ["C", 0.6667, 0.3333, 0.4201], ["C", 0.8333, 0.6667, 0.4201], ["C", 0.8333, 0.1667, 0.4201], ["Si", 1.0, 0.5, 0.3787], ["Si", 0.1667, 0.8333, 0.3787], ["Si", 0.0, 0.0, 0.3787], ["Si", 0.1667, 0.3333, 0.3787], ["Si", 0.3333, 0.6667, 0.3787], ["Si", 0.3333, 0.1667, 0.3787], ["Si", 0.5, 0.5, 0.3787], ["Si", 0.6667, 0.8333, 0.3787], ["Si", 0.5, 1.0, 0.3787], ["Si", 0.6667, 0.3333, 0.3787], ["Si", 0.8333, 0.6667, 0.3787], ["Si", 0.8333, 0.1667, 0.3787], ["C", 0.1667, 0.6667, 0.3649], ["C", 0.3333, 0.0, 0.3649], ["C", 0.1667, 0.1667, 0.3649], ["C", 0.3333, 0.5, 0.3649], ["C", 0.5, 0.8333, 0.3649], ["C", 0.5, 0.3333, 0.3649], ["C", 0.6667, 0.6667, 0.3649], ["C", 0.8333, 0.0, 0.3649], ["C", 0.6667, 0.1667, 0.3649], ["C", 0.8333, 0.5, 0.3649], ["C", 0.0, 0.8333, 0.3649], ["C", 0.0, 0.3333, 0.3649], ["H", 0.1667, 0.6667, 0.3415], ["H", 0.3333, 0.0, 0.3415], ["H", 0.1667, 0.1667, 0.3415], ["H", 0.3333, 0.5, 0.3415], ["H", 0.5, 0.8333, 0.3415], ["H", 0.5, 0.3333, 0.3415], ["H", 0.6667, 0.6667, 0.3415], ["H", 0.8333, 0.0, 0.3415], ["H", 0.6667, 0.1667, 0.3415], ["H", 0.8333, 0.5, 0.3415], ["H", 0.0, 0.8333, 0.3415], ["H", 0.0, 0.3333, 0.3415], ["Si", 0.0011, 0.5041, 0.0017], ["Si", 0.1625, 0.8348, 0.9994], ["Si", 0.9982, 0.0038, 0.0001], ["Si", 0.1704, 0.3369, 0.9993], ["Si", 0.3287, 0.6669, 0.0008], ["Si", 0.3413, 0.1674, 0.9988], ["Si", 0.4997, 0.5037, 0.0019], ["Si", 0.6605, 0.8356, 0.9984], ["Si", 0.4966, 0.0002, 0.9988], ["Si", 0.6703, 0.3443, 0.0018], ["Si", 0.8322, 0.6737, 0.0013], ["Si", 0.8349, 0.17, 0.999], ["C", 0.1655, 0.6699, 0.0141], ["C", 0.3316, 0.9989, 0.0134], ["C", 0.171, 0.1699, 0.0119], ["C", 0.3332, 0.5027, 0.0141], ["C", 0.4963, 0.8348, 0.0137], ["C", 0.5013, 0.3374, 0.0144], ["C", 0.6657, 0.6713, 0.0138], ["C", 0.83, 0.0018, 0.013], ["C", 0.6658, 0.1711, 0.012], ["C", 0.8361, 0.5072, 0.0143], ["C", 0.9986, 0.8368, 0.0144], ["C", 0.002, 0.3359, 0.0135], ["Si", 0.1668, 0.6677, 0.0552], ["Si", 0.3327, 0.9992, 0.0546], ["Si", 0.1678, 0.1673, 0.0542], ["Si", 0.3331, 0.5004, 0.0552], ["Si", 0.4992, 0.8336, 0.0548], ["Si", 0.4998, 0.3334, 0.0553], ["Si", 0.6668, 0.6682, 0.0551], ["Si", 0.8322, 0.9999, 0.0544], ["Si", 0.666, 0.1669, 0.0544], ["Si", 0.834, 0.5015, 0.0556], ["Si", 0.9997, 0.8338, 0.0552], ["Si", 0.0006, 0.3333, 0.0548], ["C", 0.1667, 0.5, 0.0686], ["C", 0.3333, 0.8333, 0.0686], ["C", 0.1667, 1.0, 0.0686], ["C", 0.3333, 0.3333, 0.0686], ["C", 0.5, 0.6667, 0.0686], ["C", 0.5, 0.1667, 0.0686], ["C", 0.6667, 0.5, 0.0686], ["C", 0.8333, 0.8333, 0.0686], ["C", 0.6667, 1.0, 0.0686], ["C", 0.8333, 0.3333, 0.0686], ["C", 0.0, 0.6667, 0.0686], ["C", 0.0, 0.1667, 0.0686], ["Si", 0.1667, 0.5, 0.11], ["Si", 0.3333, 0.8333, 0.11], ["Si", 0.1667, 1.0, 0.11], ["Si", 0.3333, 0.3333, 0.11], ["Si", 0.5, 0.6667, 0.11], ["Si", 0.5, 0.1667, 0.11], ["Si", 0.6667, 0.5, 0.11], ["Si", 0.8333, 0.8333, 0.11], ["Si", 0.6667, 1.0, 0.11], ["Si", 0.8333, 0.3333, 0.11], ["Si", 0.0, 0.6667, 0.11], ["Si", 0.0, 0.1667, 0.11], ["C", 0.1667, 0.6667, 0.1238], ["C", 0.3333, 0.0, 0.1238], ["C", 0.1667, 0.1667, 0.1238], ["C", 0.3333, 0.5, 0.1238], ["C", 0.5, 0.8333, 0.1238], ["C", 0.5, 0.3333, 0.1238], ["C", 0.6667, 0.6667, 0.1238], ["C", 0.8333, 0.0, 0.1238], ["C", 0.6667, 0.1667, 0.1238], ["C", 0.8333, 0.5, 0.1238], ["C", 0.0, 0.8333, 0.1238], ["C", 0.0, 0.3333, 0.1238], ["Si", 0.1667, 0.6667, 0.165], ["Si", 0.3333, 0.0, 0.165], ["Si", 0.1667, 0.1667, 0.165], ["Si", 0.3333, 0.5, 0.165], ["Si", 0.5, 0.8333, 0.165], ["Si", 0.5, 0.3333, 0.165], ["Si", 0.6667, 0.6667, 0.165], ["Si", 0.8333, 0.0, 0.165], ["Si", 0.6667, 0.1667, 0.165], ["Si", 0.8333, 0.5, 0.165], ["Si", 0.0, 0.8333, 0.165], ["Si", 0.0, 0.3333, 0.165], ["C", 1.0, 0.5, 0.1787], ["C", 0.1667, 0.8333, 0.1787], ["C", 0.0, 0.0, 0.1787], ["C", 0.1667, 0.3333, 0.1787], ["C", 0.3333, 0.6667, 0.1787], ["C", 0.3333, 0.1667, 0.1787], ["C", 0.5, 0.5, 0.1787], ["C", 0.6667, 0.8333, 0.1787], ["C", 0.5, 1.0, 0.1787], ["C", 0.6667, 0.3333, 0.1787], ["C", 0.8333, 0.6667, 0.1787], ["C", 0.8333, 0.1667, 0.1787], ["Si", 1.0, 0.5, 0.22], ["Si", 0.1667, 0.8333, 0.22], ["Si", 0.0, 0.0, 0.22], ["Si", 0.1667, 0.3333, 0.22], ["Si", 0.3333, 0.6667, 0.22], ["Si", 0.3333, 0.1667, 0.22], ["Si", 0.5, 0.5, 0.22], ["Si", 0.6667, 0.8333, 0.22], ["Si", 0.5, 1.0, 0.22], ["Si", 0.6667, 0.3333, 0.22], ["Si", 0.8333, 0.6667, 0.22], ["Si", 0.8333, 0.1667, 0.22], ["C", 0.1667, 0.6667, 0.2338], ["C", 0.3333, 0.0, 0.2338], ["C", 0.1667, 0.1667, 0.2338], ["C", 0.3333, 0.5, 0.2338], ["C", 0.5, 0.8333, 0.2338], ["C", 0.5, 0.3333, 0.2338], ["C", 0.6667, 0.6667, 0.2338], ["C", 0.8333, 0.0, 0.2338], ["C", 0.6667, 0.1667, 0.2338], ["C", 0.8333, 0.5, 0.2338], ["C", 0.0, 0.8333, 0.2338], ["C", 0.0, 0.3333, 0.2338], ["H", 0.1667, 0.6667, 0.2572], ["H", 0.3333, 0.0, 0.2572], ["H", 0.1667, 0.1667, 0.2572], ["H", 0.3333, 0.5, 0.2572], ["H", 0.5, 0.8333, 0.2572], ["H", 0.5, 0.3333, 0.2572], ["H", 0.6667, 0.6667, 0.2572], ["H", 0.8333, 0.0, 0.2572], ["H", 0.6667, 0.1667, 0.2572], ["H", 0.8333, 0.5, 0.2572], ["H", 0.0, 0.8333, 0.2572], ["H", 0.0, 0.3333, 0.2572], ["O", 0.5601, 0.4976, 0.7404], ["Al", 0.6393, 0.1317, 0.6561], ["Al", 0.9967, 0.8494, 0.6576], ["O", 0.3327, 0.6855, 0.6338], ["Al", 0.3431, 0.8403, 0.653], ["Al", 0.1413, 0.474, 0.9437], ["O", 0.27, 0.0743, 0.7108], ["O", 0.7739, 0.5866, 0.7908], ["O", 0.1554, 0.4225, 0.8184], ["Al", 0.8416, 0.1925, 0.9264], ["Si", 0.6186, 0.6633, 0.8845], ["O", 0.0008, 0.2406, 0.7781], ["O", 0.629, 0.8264, 0.9634], ["O", 0.4986, 0.9853, 0.6321], ["O", 0.8097, 0.8509, 0.8214], ["O", 0.575, 0.0929, 0.7921], ["O", 0.3168, 0.2921, 0.8021], ["O", 0.5001, 0.5014, 0.6338], ["O", 0.5091, 0.5077, 0.966], ["Al", 0.9967, 0.8458, 0.9498], ["Al", 0.4092, 0.4506, 0.9324], ["O", 0.3015, 0.0212, 0.8838], ["Al", 0.8459, 0.4852, 0.8144], ["Al", 0.8359, 0.1692, 0.7012], ["O", 0.1379, 0.8271, 0.9641], ["O", 0.561, 0.648, 0.6949], ["O", 0.7885, 0.1186, 0.6326], ["O", 0.4305, 0.2882, 0.8616], ["Si", 0.3445, 0.6428, 0.8909], ["O", 0.0173, 0.9876, 0.8619], ["Si", 0.2557, 0.1216, 0.8018], ["O", 0.5025, 0.8061, 0.7387], ["O", 0.2213, 0.6311, 0.8692], ["O", 0.3155, 0.0619, 0.8277], ["Al", 0.3324, 0.4637, 0.8038], ["O", 0.8025, 0.0734, 0.7348], ["Al", 0.5347, 0.2245, 0.9414], ["O", 0.8889, 0.1008, 0.9044], ["O", 0.4919, 0.9867, 0.9626], ["O", 0.1885, 0.3603, 0.9633], ["Al", 0.8268, 0.9922, 0.6571], ["O", 0.994, 0.9916, 0.6341], ["O", 0.3837, 0.7717, 0.6854], ["Si", 0.9953, 0.2863, 0.8107], ["Al", 0.5475, 0.4488, 0.7007], ["O", 0.2959, 0.068, 0.7711], ["O", 0.8964, 0.4936, 0.8533], ["Al", 0.432, 0.0048, 0.7698], ["O", 0.4616, 0.6209, 0.8714], ["O", 0.7084, 0.528, 0.6778], ["O", 0.0591, 0.0912, 0.7432], ["O", 0.9734, 0.5336, 0.6975], ["O", 0.845, 0.1799, 0.9641], ["O", 0.0751, 0.8205, 0.7486], ["O", 0.5594, 0.1267, 0.8543], ["Al", 0.3644, 0.5824, 0.687], ["Al", 0.1175, 0.917, 0.8816], ["O", 0.8444, 0.853, 0.6764], ["Al", 0.9005, 0.9602, 0.8937], ["O", 0.6848, 0.569, 0.867], ["O", 0.8282, 0.6818, 0.964], ["O", 0.5074, 0.3585, 0.9238], ["Al", 0.9968, 0.6935, 0.7158], ["Al", 0.6875, 0.6979, 0.8033], ["O", 0.1738, 0.4818, 0.6794], ["O", 0.5255, 0.5518, 0.8193], ["O", 0.3355, 0.1863, 0.6342], ["Al", 0.5241, 0.9139, 0.7069], ["Si", 0.4339, 0.1185, 0.7069], ["O", 0.8184, 0.5426, 0.9173], ["O", 0.003, 0.5061, 0.9654], ["Al", 0.8546, 0.5848, 0.8799], ["O", 0.9802, 0.3839, 0.921], ["Al", 0.0848, 0.6272, 0.8482], ["O", 0.6562, 0.3679, 0.8218], ["Al", 0.4741, 0.8224, 0.9478], ["Al", 0.8216, 0.4457, 0.6707], ["O", 0.8344, 0.5976, 0.7349], ["Al", 0.6712, 0.535, 0.9421], ["Al", 0.5163, 0.6454, 0.7399], ["O", 0.0406, 0.636, 0.8091], ["O", 0.0798, 0.0236, 0.8051], ["Si", 0.9668, 0.1696, 0.7462], ["O", 0.4653, 0.0428, 0.679], ["O", 0.1258, 0.6057, 0.7472], ["O", 0.7375, 0.8254, 0.8821], ["O", 0.6823, 0.0034, 0.6826], ["O", 0.6876, 0.3828, 0.9649], ["O", 0.383, 0.1702, 0.9646], ["O", 0.8532, 0.6893, 0.6355], ["Al", 0.8498, 0.4194, 0.9387], ["O", 0.0655, 0.8164, 0.6885], ["O", 0.1821, 0.3346, 0.6333], ["Al", 0.1055, 0.4911, 0.7148], ["O", 0.3085, 0.8178, 0.777], ["O", 0.3736, 0.4003, 0.6843], ["O", 0.4252, 0.7847, 0.911], ["O", 0.3129, 0.5575, 0.7252], ["O", 0.2846, 0.5029, 0.9155], ["O", 0.5417, 0.2864, 0.7078], ["Al", 0.1586, 0.0085, 0.7403], ["Al", 0.6975, 0.6859, 0.6632], ["O", 0.1803, 0.8422, 0.6359], ["O", 0.9728, 0.4487, 0.6377], ["Si", 0.4089, 0.1266, 0.8583], ["O", 0.0338, 0.7371, 0.8702], ["O", 0.6848, 0.7243, 0.7648], ["O", 0.9406, 0.1414, 0.831], ["O", 0.8564, 0.3171, 0.8122], ["O", 0.3164, 0.6621, 0.9641], ["O", 0.959, 0.1738, 0.6735], ["O", 0.0016, 0.8884, 0.9123], ["Al", 0.117, 0.7237, 0.7743], ["O", 0.9919, 0.9903, 0.965], ["Al", 0.0523, 0.3476, 0.6564], ["Al", 0.6532, 0.1978, 0.8215], ["Al", 0.3465, 0.3407, 0.649], ["O", 0.5879, 0.6128, 0.9184], ["O", 0.6699, 0.3047, 0.6361], ["Si", 0.721, 0.593, 0.7565], ["Si", 0.9571, 0.9981, 0.8287], ["Al", 0.3228, 0.6843, 0.7543], ["O", 0.0026, 0.3074, 0.724], ["Al", 0.5543, 0.4282, 0.8407], ["O", 0.698, 0.2377, 0.9251], ["O", 0.4764, 0.0282, 0.7316], ["O", 0.3899, 0.5937, 0.7765], ["O", 0.7678, 0.2682, 0.6825], ["O", 0.68, 0.8208, 0.6354]]}, "definitions": "The barrier for holes is the channel's valence edge less the insulator's, and that for electrons is the insulator's conduction edge less the channel's. By our own rule, the glass's valence edge passes over one filled level for every 20 anions, which in oxides usually puts it 0.2 to 0.7 eV under the highest, and with nitrogen can put it further. Its conduction edge passes over up to as many empty levels that are spread over fewer than ten atoms.", "run_times": ["r²SCAN and HSE06 on the channel's crystal (8 atoms): 8 s on 16 vCPUs (Intel Xeon).", "melt, quench and vibrations of the glass with PET-MAD, 6 runs (117 atoms): 1,820 to 1,961 s each on 4 vCPUs (AMD EPYC).", "r²SCAN relaxation of the glass in the DFT code, 6 runs (117 atoms): 81 to 266 s each on 16 vCPUs (AMD EPYC).", "levels of the glass in the DFT code, once with HSE06 and twice with dielectric-dependent PBE0, 6 runs (117 atoms): 115 to 319 s each on 16 vCPUs (AMD EPYC).", "melt and quench of the insulator on the channel with PET-MAD, 10 runs (297 atoms): 975 to 6,351 s each on 16 vCPUs (AMD EPYC, Intel Xeon).", "r²SCAN relaxation of the stack in the DFT code, 10 runs (393 atoms): 176 to 672 s each on 16 vCPUs (AMD EPYC, Intel Xeon)."]}